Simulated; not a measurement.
{"formula": "Cd2Ru(CN)6", "space_group": "P-31m", "property": "dielectric response", "method": {"name": "r²SCAN perturbation theory, at 0 K", "program": "dft", "known_error": "In our tests against measurements, in r²SCAN, electronic permittivities under 5, in transition metals' compounds, were typically 10% off (4 crystals), and static ones under 20 were 4% off (85, mostly measured at room temperature)."}, "notes": ["The indices and the reflectance, at normal incidence, hold well below the gap and above the vibrations, and the polarisability is by Clausius and Mossotti's relation. A single permittivity is a mean over directions, and the single index and the reflectance follow from the mean electronic permittivity. The principal indices are listed lowest first, and the birefringence is their spread.", "Tensors have x along a and y in the plane of a and b, and a Born tensor is that of the atom at its site's listed position, with a row for each direction of the field.", "The listed frequencies are harmonic, at Γ and transverse, with each degenerate set given once. Stability away from Γ wasn't calculated.", "The remaining notes are on the crystal's structure and ground state.", "The gap in r²SCAN is typically 20 to 30% too narrow, by our tests."], "values": {"static_permittivity": 6.79, "electronic_permittivity": 3.64, "ionic_permittivity": 3.15, "refractive_index": 1.91, "principal_refractive_indices": [1.861, 1.861, 2.0], "birefringence": 0.139, "reflectance_below_the_gap": 0.098, "electronic_polarisability_Å3_per_formula_unit": 25.9, "static_permittivity_tensor": [[6.45, 0, 0], [0, 6.45, 0], [0, 0, 7.48]], "electronic_permittivity_tensor": [[3.46, 0, 0], [0, 3.46, 0], [0, 0, 4.0]], "born_charges_e": [{"site": "Cd", "mean": 2.82, "tensor": [[2.68, 0, 0], [0, 2.68, 0], [0, 0, 3.11]]}, {"site": "Ru", "mean": -2.95, "tensor": [[-2.84, 0, 0], [0, -2.84, 0], [0, 0, -3.17]]}, {"site": "C", "mean": 1.27, "tensor": [[1.9, 0, -1.25], [0, 0.36, 0], [-1.28, 0, 1.54]]}, {"site": "N", "mean": -1.72, "tensor": [[-2.05, 0, 1.52], [0, -1.05, 0], [1.23, 0, -2.05]]}], "infrared_active_frequencies_cm-1": [105, 133, 160, 169, 248, 412, 427, 502, 570, 590, 2052, 2061], "permittivity_that_each_adds": [1.23, 0.43, 0.18, 0.62, 0.37, 0.02, 0.02, 0.01, 0.03, 0.1, 0.09, 0.07], "other_optical_frequencies_cm-1": [70, 104, 143, 182, 184, 237, 332, 345, 379, 467, 488, 510, 527, 529, 2083, 2167], "highest_polar_longitudinal_frequency_cm-1": 2114}, "structure": {"cell": {"a": 6.355, "c": 6.623}, "sites": [["Cd", "2c", "1/3", "2/3", 0], ["Ru", "1b", 0, 0, 0.5], ["C", "6k", 0.2494, 0, 0.3155], ["N", "6k", 0.3846, 0, 0.1949]], "relaxed_in": "r²SCAN", "starting_structure": "a calculated one from the Open Quantum Materials Database"}, "ground_state": {"method": "r²SCAN", "program": "dft", "energy_above_hull_meV_per_atom": 133, "magnetic_order": "none"}, "notes_on_the_results": {"notes": ["Of the 3.15 that the ions add to the mean permittivity, 1.23 comes from the vibration at 105 cm⁻¹ (kinetic energy 41% Ru, 40% Cd and 11% C), 0.62 from that at 169 cm⁻¹ (71% N and 20% Cd) and 0.43 from that at 133 cm⁻¹ (44% Ru, 31% Cd and 18% N). The polar vibrations' mean frequency, weighted by what each adds and taken over inverse squares, is 136 cm⁻¹.", "The lowest optical vibration's kinetic energy is 93% Cd, and the highest one's 57% C and 43% N.", "The structure's symmetry forbids piezoelectricity."]}, "run_times": {"this_property": ["r²SCAN DFPT Γ-point phonons, permittivity and Born charges with their ground state (15 atoms, 4×4×4 k-mesh, further k-points of its own for the field's response): 39 s on 16 vCPUs (Intel Xeon)."]}}